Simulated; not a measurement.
{"formula": "Ba2ScWO6", "space_group": "C2/m", "property": "Bader charges", "method": {"name": "r²SCAN+U (U = 3 eV on W), with Bader's analysis of the density", "program": "our DFT code", "known_error": "In our tests on over 100 crystals, our DFT code's and VASP's mean charges of an element differed by 0.01 e in the median, and by about 0.3 e at most, in perchlorates, where our DFT code's match a calculation with all the electrons."}, "notes": ["Sites are numbered by element in the order of the structure's list, and are given only where an element's atoms differ by 0.05 e or more.", "A Bader charge is not an oxidation state: in a salt it's usually smaller, and in an alloy it also counts how the atoms share the space.", "Our own script averages the atoms' charges, and gives any maximum of the density on a bond between two like atoms of a non-metal or metalloid to those atoms.", "The values leave out spin–orbit coupling.", "The remaining notes are on the crystal's structure and ground state.", "The gap in r²SCAN+U may be too narrow, but a U on Mo or W can also open a gap in a crystal that is really a metal.", "The magnetic orders were compared without spin–orbit coupling, which is strong on W, and can change which is lowest.", "r²SCAN+U can choose the wrong magnetic order, or give one to a crystal that really has none.", "A U can give moments to a compound with one d electron that really has none, as it does the metal SrVO₃, and VO₂, whose ions really pair.", "With a U, an order of the d orbitals can distort a crystal far more than it really does."], "caution": "The crystal's structure or ground state is in some doubt; see the notes after the results.", "values": {"mean_charges_e": {"Ba": 1.61, "Sc": 2.02, "W": 2.83, "O": -1.34}, "charges_of_unlike_sites_e": {"W1": 2.89, "W2": 2.76}, "mean_basin_volumes_Å3": {"Ba": 22.8, "Sc": 8.3, "W": 9.3, "O": 13.7}}, "structure": {"cell": {"a": 10.175, "b": 5.934, "c": 10.236, "beta": 110.06}, "sites": [["Ba", "4i", 0.1291, 0, 0.392], ["Ba", "4i", 0.2841, 0, 0.8444], ["Sc", "4i", 0.4051, 0, 0.2174], ["W", "2a", 0, 0, 0], ["W", "2d", 0, 0.5, 0.5], ["O", "4i", 0.1873, 0, 0.1293], ["O", "4i", 0.389, 0, 0.6271], ["O", "8j", 0.0549, 0.2417, 0.8898], ["O", "8j", 0.1197, 0.2682, 0.6202]], "relaxed_in": "r²SCAN+U (U = 3 eV on W)", "starting_structure": "a calculated one from the Alexandria database"}, "ground_state": {"method": "r²SCAN+U", "program": "our DFT code", "energy_above_hull_meV_per_atom": 83, "magnetic_order": "antiferromagnetic"}, "notes_on_the_results": {"notes": ["The remaining notes are on the crystal's structure and ground state.", "The crystal's relaxation began in space group R-3m with 20 atoms in the primitive cell, and didn't keep that symmetry.", "Another structure of this formula, one from Alexandria in space group R-3m, lies 69 meV per atom below the crystal.", "The lowest calculated mixture of competing phases rests on the fitted energy of W, with which that metal's compounds are usually off by 0.1 eV for each of its atoms, and seldom by over 0.3. Alloys and other metal-rich compounds of W are left out in r²SCAN+U, and one of them might lower the mixture."]}, "run_times": {"this_property": ["Our DFT code, r²SCAN+U single point with Bader charges (40 atoms, 100 k-points, spin-polarised): 2.2 min on 16 vCPUs (AMD EPYC)."]}}